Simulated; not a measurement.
{"material": "amorphous SiO₂/largely crystalline HfO₂ with an oxide layer of 50% Dy and 50% La", "family": "dipole layers between amorphous silica and largely crystalline hafnia", "design": {"dopant": "La", "codopant": "Dy", "share": 50}, "added_cations_1e14_per_cm2": {"Dy": 3.63, "La": 3.63}, "method": "Learned potentials made this structure. NEP89 quenched the two films, and PET-MAD relaxed them, and then, with every mass set to 25 u, melted the middle of the stack at 5000 K, held it at 3200 K for 4.5 ps, cooled it to 1400 K in 9 ps and then to 100 K, and relaxed it. r²SCAN in our DFT code at 500 eV (PAW, Γ point, dipole correction) then relaxed it for up to 12 steps, towards 0.12 eV/Å. Atoms tagged 0 stayed where the potentials put them, and those tagged 2 moved as one body. The undoped stacks' and crystalline oxides' values were calculated beforehand in our DFT code, with the same PAW files. A threshold shift is the vacuum step of a blank, which is the same stack with a layer of HfO₂, less this stack's. The learned potential is poor for open 4f shells, so it melted Y in place of Dy, and only the DFT relaxation tells the two apart. There Dy is trivalent, with its 4f electrons held in the core, so their levels are left out of the gap.", "check_against_measurements": "This method missed its check: for six elements, differences between mean shifts were 0.32 V off, where 0.25 was allowed and predicting no change gives 0.44. That supports a large change's direction, and not its size. The other quantities are unchecked. Measured with Dy alone, in other stacks: about −0.25 V from a 1 nm cap, of which an unknown share reached the interface (Van Elshocht et al., Journal of Vacuum Science and Technology B 27, 209, 2009).", "limits": "There is no silicon channel, gate metal or fixed charge, and the layer was put at the interface by hand. The potentials have no explicit long-range electrostatics. PET-MAD's energies favour large dipoles more than r²SCAN's do, so it probably exaggerates differences between layers. The slab's free faces can set its gap. The melt's height is fixed by an assumed volume for each oxide, which the added thickness mostly repeats.", "note": "This is one small glass. Its step scatters from glass to glass by 0.6 to 1.2 V, depending on the layer, so only the mean of many is a prediction. A state's shares are as our DFT code divides it among the atoms, and another division would give other shares.", "caution": "Some of these results are doubtful; see the notes after them.", "zero_of_the_shifts": "The blank only adds HfO₂ to HfO₂, which should shift nothing, yet its vacuum step lies 0.26 ± 0.05 V from that of the stack with no layer, for an unknown cause. So the zero of these shifts is unsure by about that much, and those from the blank were mostly more negative than the measured ones.", "threshold_shift_of_all_cells_V": {"mean": -0.479, "standard_error": 0.073, "cells": 128, "mean_from_the_stack_with_no_layer": -0.215}, "r2SCAN": {"vacuum_step_hafnia_less_silica_eV": -1.335, "slab_gap_eV": 4.035, "highest_filled_state_shares": {"O": 0.93, "Si": 0.01, "Hf": 0.01, "Dy": 0.02, "La": 0.03}, "lowest_empty_state_shares": {"O": 0.39, "Si": 0.0, "Hf": 0.61, "Dy": 0.0, "La": 0.0}, "threshold_shift_V": 0.587, "largest_force_left_eV_per_angstrom": 0.52, "dopants": {"Dy": {"effective_coordination_number": 4.66, "oxygen_bond_angstrom": 2.249, "share_of_its_oxygens_on_Si": 0.59, "share_of_its_oxygens_on_Hf": 0.41}, "La": {"effective_coordination_number": 5.23, "oxygen_bond_angstrom": 2.424, "share_of_its_oxygens_on_Si": 0.58, "share_of_its_oxygens_on_Hf": 0.37}}, "Si_O_Si_bridges": 40, "oxygens_on_one_Si": 16, "O_O_bonds": 0}, "structure_from_the_learned_potentials": {"cell_angstrom": [10.5, 10.5, 29.0], "elements": "O Si Si O Si Si O O O O O O O O Si Si O Si O O Si O Si O O O O O O O O O Si Si Si Si O Si O O O O O O O O O Si Si Si O O Si O Si Si Si O O Si O Si O O O O O O O O Si O O O O Hf O Hf Hf O O Hf O O Hf O O O O O O O O O Hf O O O O Hf Hf O Hf Hf Hf O O Hf O Hf O O Hf Hf Hf O Hf O Hf Hf O Hf O O O O O O O O O O O O Hf O O Hf O O Hf Hf O O O O O O Dy Dy La O O La Dy O O O La O Dy O O La", "tags": "00111101010010011110101010000111100000111001111110000100010111100000100121211221211121122222111212121221122221222221121211111112212111122221121211111111111111111111", "positions_angstrom": [[3.792, 8.636, 7.506], [7.759, 6.128, 5.774], [8.633, 1.074, 8.579], [5.976, 0.178, 10.258], [10.359, 8.828, 8.74], [1.898, 0.124, 14.452], [2.529, 9.743, 5.577], [4.159, 5.002, 9.672], [0.84, 8.974, 7.381], [9.568, 7.416, 8.686], [9.82, 1.981, 7.909], [0.315, 0.647, 5.889], [0.669, 8.907, 10.09], [5.934, 2.507, 5.483], [5.158, 8.145, 8.248], [5.974, 1.472, 9.224], [7.381, 3.914, 11.68], [3.139, 1.17, 8.971], [3.24, 10.193, 15.324], [5.305, 6.587, 7.865], [4.141, 5.561, 12.832], [7.894, 6.068, 7.384], [6.908, 8.418, 15.224], [7.062, 10.428, 5.437], [8.09, 6.476, 11.639], [6.581, 5.103, 5.325], [7.075, 1.338, 7.635], [5.059, 8.904, 5.2], [7.426, 7.683, 5.364], [4.961, 8.309, 9.83], [4.444, 9.446, 12.188], [5.461, 2.681, 10.269], [8.522, 4.96, 11.293], [0.003, 4.905, 5.912], [1.467, 10.311, 6.662], [2.9, 5.617, 5.706], [6.392, 8.9, 7.505], [5.436, 4.038, 5.791], [7.825, 7.66, 16.351], [6.828, 8.65, 11.645], [7.752, 1.694, 9.775], [0.161, 3.307, 5.759], [8.515, 2.015, 5.586], [9.746, 4.609, 12.324], [3.028, 6.742, 12.678], [4.149, 5.051, 14.401], [2.931, 2.651, 9.74], [9.451, 4.009, 13.835], [6.912, 7.218, 12.417], [7.073, 1.446, 6.017], [10.377, 5.223, 7.511], [4.625, 1.343, 8.215], [3.629, 8.592, 5.871], [8.91, 4.994, 9.699], [6.535, 8.962, 5.866], [9.963, 1.967, 6.289], [4.356, 5.309, 8.13], [3.928, 4.138, 11.97], [9.2, 5.596, 5.191], [4.073, 3.572, 10.447], [1.888, 9.427, 13.312], [5.487, 9.325, 11.02], [9.171, 10.064, 8.644], [1.372, 5.433, 5.238], [4.016, 4.548, 5.119], [2.956, 5.472, 7.332], [5.168, 4.098, 7.406], [2.117, 0.875, 7.736], [5.584, 6.283, 12.468], [3.246, 7.139, 5.299], [9.157, 5.873, 8.364], [9.099, 2.423, 13.744], [4.257, 7.497, 23.881], [2.392, 4.062, 18.163], [0.76, 10.312, 23.836], [6.151, 10.481, 19.779], [4.265, 9.45, 20.169], [0.759, 3.692, 22.346], [4.26, 8.943, 22.359], [0.77, 3.989, 20.204], [6.011, 5.107, 21.864], [2.513, 5.387, 19.712], [7.817, 6.466, 19.926], [7.78, 1.185, 19.94], [4.258, 3.691, 22.348], [2.513, 9.169, 18.217], [2.818, 1.548, 18.713], [6.011, 10.357, 21.874], [0.758, 5.057, 23.821], [7.757, 10.311, 23.835], [7.761, 5.058, 23.821], [2.509, 5.106, 21.865], [9.428, 1.357, 18.11], [5.601, 1.492, 18.589], [2.329, 10.435, 19.778], [7.756, 2.253, 23.877], [6.063, 9.282, 18.172], [7.756, 7.498, 23.879], [7.356, 9.988, 15.138], [6.008, 6.353, 23.451], [7.786, 7.863, 18.427], [4.257, 2.251, 23.879], [0.759, 8.945, 22.361], [0.751, 2.654, 18.476], [7.718, 2.649, 18.478], [2.51, 2.577, 22.064], [9.509, 7.83, 22.069], [7.759, 8.944, 22.36], [9.508, 10.357, 21.879], [6.042, 5.358, 19.743], [6.008, 7.83, 22.068], [2.508, 10.358, 21.876], [9.508, 6.352, 23.451], [9.507, 1.11, 23.46], [2.508, 6.353, 23.451], [0.735, 9.16, 20.189], [9.532, 5.283, 19.714], [0.759, 2.254, 23.875], [9.513, 10.496, 19.694], [6.008, 1.106, 23.458], [2.795, 6.714, 18.09], [0.846, 7.85, 18.166], [4.274, 6.587, 20.147], [6.055, 4.091, 18.107], [0.779, 6.485, 19.715], [0.246, 4.528, 14.72], [9.561, 9.088, 18.203], [9.508, 2.578, 22.065], [4.263, 10.309, 23.833], [7.695, 3.959, 20.19], [4.26, 5.057, 23.821], [5.952, 6.78, 18.242], [5.303, 8.379, 15.481], [0.671, 1.171, 19.918], [4.312, 7.922, 18.656], [9.51, 5.106, 21.863], [6.007, 2.578, 22.064], [7.758, 3.692, 22.346], [2.509, 7.832, 22.069], [4.27, 4.0, 20.13], [4.193, 2.957, 18.293], [2.509, 1.108, 23.458], [7.769, 9.154, 20.165], [0.759, 7.498, 23.88], [8.199, 4.733, 14.682], [7.296, 2.3, 16.539], [9.452, 6.523, 17.988], [2.032, 1.662, 13.99], [2.224, 3.378, 15.179], [6.11, 3.862, 15.374], [2.99, 7.867, 14.84], [7.396, 7.546, 13.928], [4.219, 2.841, 16.293], [7.126, 1.855, 12.299], [9.547, 6.231, 15.82], [0.593, 10.25, 15.325], [9.464, 3.86, 18.279], [3.076, 0.041, 10.064], [9.378, 1.038, 15.73], [0.888, 7.338, 16.214], [2.459, 8.906, 11.305], [0.875, 2.413, 16.538], [5.899, 2.159, 14.124], [5.324, 0.551, 15.85]]}, "structure_after_r2SCAN": {"cell_angstrom": [10.5, 10.5, 29.0], "elements": "O Si Si O Si Si O O O O O O O O Si Si O Si O O Si O Si O O O O O O O O O Si Si Si Si O Si O O O O O O O O O Si Si Si O O Si O Si Si Si O O Si O Si O O O O O O O O Si O O O O Hf O Hf Hf O O Hf O O Hf O O O O O O O O O Hf O O O O Hf Hf O Hf Hf Hf O O Hf O Hf O O Hf Hf Hf O Hf O Hf Hf O Hf O O O O O O O O O O O O Hf O O Hf O O Hf Hf O O O O O O Dy Dy La O O La Dy O O O La O Dy O O La", "tags": "00111101010010011110101010000111100000111001111110000100010111100000100121211221211121122222111212121221122221222221121211111112212111122221121211111111111111111111", "positions_angstrom": [[3.792, 8.636, 7.506], [7.759, 6.128, 5.774], [8.614, 1.07, 8.545], [5.928, 0.256, 10.326], [10.338, 8.839, 8.723], [2.219, 0.296, 14.156], [2.529, 9.743, 5.577], [4.102, 5.009, 9.661], [0.84, 8.974, 7.381], [9.577, 7.408, 8.703], [9.82, 1.981, 7.909], [0.315, 0.647, 5.889], [0.637, 8.981, 10.072], [5.934, 2.507, 5.483], [5.158, 8.145, 8.248], [5.957, 1.509, 9.252], [7.59, 3.891, 11.801], [3.149, 1.157, 8.964], [3.626, 10.411, 14.91], [5.305, 6.587, 7.865], [4.247, 5.683, 12.506], [7.894, 6.068, 7.384], [7.122, 8.738, 14.891], [7.062, 10.428, 5.437], [8.282, 6.471, 11.615], [6.581, 5.103, 5.325], [7.075, 1.338, 7.635], [5.059, 8.904, 5.2], [7.426, 7.683, 5.364], [4.926, 8.362, 9.808], [4.586, 9.225, 12.254], [5.5, 2.795, 10.188], [8.663, 4.939, 11.247], [0.003, 4.905, 5.912], [1.467, 10.311, 6.662], [2.9, 5.617, 5.706], [6.392, 8.9, 7.505], [5.436, 4.038, 5.791], [8.345, 8.224, 15.863], [6.982, 8.64, 11.323], [7.76, 1.684, 9.765], [0.161, 3.307, 5.759], [8.515, 2.015, 5.586], [10.053, 4.646, 12.058], [3.107, 6.811, 12.311], [4.418, 5.407, 14.116], [2.926, 2.621, 9.745], [9.845, 4.197, 13.628], [6.976, 7.23, 12.139], [7.073, 1.446, 6.017], [10.377, 5.223, 7.511], [4.625, 1.343, 8.215], [3.629, 8.592, 5.871], [8.854, 4.937, 9.626], [6.535, 8.962, 5.866], [9.963, 1.967, 6.289], [4.356, 5.309, 8.13], [3.881, 4.144, 11.938], [9.2, 5.596, 5.191], [4.063, 3.563, 10.413], [2.027, 9.544, 13.101], [5.538, 9.329, 10.994], [9.141, 10.056, 8.591], [1.372, 5.433, 5.238], [4.016, 4.548, 5.119], [2.956, 5.472, 7.332], [5.168, 4.098, 7.406], [2.117, 0.875, 7.736], [5.672, 6.266, 11.934], [3.246, 7.139, 5.299], [9.157, 5.873, 8.364], [9.496, 2.6, 13.658], [4.724, 8.202, 23.374], [2.858, 4.739, 17.667], [1.226, 11.016, 23.329], [6.624, 11.169, 19.302], [4.752, 10.104, 19.629], [1.226, 4.397, 21.839], [4.726, 9.648, 21.852], [1.208, 4.701, 19.702], [6.478, 5.812, 21.358], [3.012, 6.108, 19.168], [8.296, 7.15, 19.475], [8.251, 1.863, 19.487], [4.725, 4.396, 21.842], [2.962, 9.841, 17.712], [3.331, 2.221, 18.322], [6.477, 11.061, 21.368], [1.225, 5.762, 23.314], [8.223, 11.016, 23.329], [8.228, 5.763, 23.314], [2.976, 5.81, 21.358], [9.886, 2.151, 17.728], [6.071, 2.261, 18.286], [2.801, 11.077, 19.277], [8.223, 2.958, 23.37], [6.61, 10.061, 17.631], [8.223, 8.203, 23.373], [7.483, 10.28, 14.405], [6.474, 7.058, 22.944], [8.285, 8.55, 17.966], [4.723, 2.956, 23.372], [1.226, 9.65, 21.855], [1.229, 3.318, 17.988], [8.133, 3.306, 18.005], [2.976, 3.282, 21.557], [9.976, 8.535, 21.563], [8.225, 9.649, 21.853], [9.974, 11.062, 21.373], [6.521, 6.047, 19.229], [6.474, 8.535, 21.561], [2.974, 11.063, 21.37], [9.974, 7.057, 22.944], [9.974, 1.815, 22.953], [2.975, 7.058, 22.944], [1.169, 9.858, 19.706], [10.027, 5.989, 19.218], [1.225, 2.958, 23.369], [9.993, 11.199, 19.232], [6.474, 1.811, 22.951], [3.322, 7.392, 17.446], [1.31, 8.531, 17.533], [4.735, 7.291, 19.547], [6.507, 4.78, 17.556], [1.314, 7.2, 19.132], [0.662, 4.77, 14.423], [10.01, 9.896, 17.629], [9.974, 3.283, 21.559], [4.729, 11.014, 23.326], [8.19, 4.647, 19.667], [4.726, 5.762, 23.315], [6.503, 7.494, 17.791], [5.608, 8.727, 15.586], [1.163, 1.856, 19.43], [4.816, 8.608, 18.011], [9.976, 5.81, 21.357], [6.473, 3.283, 21.558], [8.224, 4.397, 21.84], [2.976, 8.536, 21.562], [4.749, 4.714, 19.638], [4.645, 3.637, 17.814], [2.975, 1.813, 22.952], [8.256, 9.836, 19.678], [1.225, 8.202, 23.373], [8.632, 5.03, 14.407], [7.674, 2.72, 16.141], [9.926, 7.316, 17.614], [2.315, 1.798, 13.597], [2.655, 3.621, 14.604], [6.519, 4.188, 14.845], [3.483, 8.054, 14.465], [7.101, 7.579, 13.715], [4.631, 3.242, 15.857], [7.576, 1.712, 12.27], [9.986, 6.44, 15.604], [1.011, 10.52, 15.202], [9.945, 4.68, 17.624], [3.15, 0.021, 10.053], [9.762, 1.215, 15.582], [1.289, 7.669, 15.746], [2.492, 8.835, 11.15], [1.456, 2.764, 16.159], [6.158, 2.369, 13.787], [5.603, 0.93, 15.551]]}, "notes_on_the_results": {"known_limit": "Where our DFT code holds a lanthanide's 4f shell in the core, it uses pslibrary's PAW files with an added f projector. That projector was set by agreement with VASP, so a repeat in VASP isn't wholly independent. "}, "run_times": ["melt and quench of 2 cells with the learned potential PET-MAD, 64 runs (164 atoms): 2,774 to 5,912 s each on 4 vCPUs (AMD EPYC, Intel Xeon).", "r²SCAN relaxation in our DFT code, 128 runs (164 atoms): 111 to 2,070 s each on 16 vCPUs (AMD EPYC, Intel Xeon).", "HSE06 single point in our DFT code, 4 runs (164 atoms): 469 to 1,177 s each on 16 vCPUs (AMD EPYC, Intel Xeon)."]}